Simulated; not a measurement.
{"formula": "MgBr2", "space_group": "P-3m1", "property": "surface energy and band edges", "of": {"face": "(0 0 0 1)", "termination": "Br, with Mg at 1.50 Å beneath it as cut"}, "method": {"name": "r²SCAN+rVV10 on a slab, with HSE06 for the band edges that are marked so", "program": "dft", "known_error": "In our tests on ten faces, ionisation energies were on average 0.4 eV off in HSE06 and 0.8 in r²SCAN, and up to 1.1 and 1.7 too low (MgO), and seven faces' affinities 0.3 and 0.4 eV off on average, and up to 0.9 and 1.2; the surface energy is untested."}, "notes": ["Layers, chains or molecules can stay where the learned potential left them, with forces under the limit, so the outer atoms' moves are unsure.", "The cut breaks no bond between nearest neighbours.", "The slab is bare and stoichiometric. A learned potential (PET-OMat) chose its cut and starting positions, from which r²SCAN+rVV10 relaxed it, with its middle held. A reconstruction may have been missed.", "The remaining notes are on the crystal's structure and ground state.", "The gap of a halide in r²SCAN+rVV10 is typically 25 to 35% too narrow, by our tests."], "structure": {"cell": {"a": 3.828, "c": 6.262}, "sites": [["Mg", "1a", 0, 0, 0], ["Br", "2d", "1/3", "2/3", 0.2395]], "relaxed_in": "r²SCAN+rVV10", "starting_structure": "a calculated one from the Materials Project", "slab": {"atoms": 9, "thickness_A": 18.8, "surface_cell": {"a": 3.83, "b": 3.83, "gamma": 120.0}}}, "values": {"surface_energy_J_per_m2": 0.1, "cleavage_energy_meV_per_A2": 12.5, "ionisation_energy_eV": 7.53, "electron_affinity_eV": 2.41, "ionisation_energy_hse06_eV": 7.97, "electron_affinity_hse06_eV": 2.39, "gap_at_face_eV": 5.12, "tensile_surface_stress_averaged_over_directions_N_per_m": 0.0, "outer_atoms_move_out_from_slab_middle_A": {"Br": 0.0}}, "ground_state": {"method": "r²SCAN+rVV10", "program": "dft", "energy_above_hull_meV_per_atom": 0, "magnetic_order": "none"}, "run_times": {"this_property": ["The learned potential PET-OMat, first guess at the structure, which DFT may not use (3 atoms): 13 s on 4 vCPUs (AMD EPYC).", "The learned potential PET-OMat, screening and relaxations of candidate slabs, 3 runs (at most 128 atoms): from 20 s (1 face) to 67 s (12 faces) on 16 vCPUs, summing to 2.0 min.", "r²SCAN+rVV10 relaxation in a fixed cell, 2 runs (25 k-points, cell with vacuum, 2 steps): 6 s (6 atoms) and 8 s (9 atoms) on 4 vCPUs (AMD EPYC).", "r²SCAN+rVV10 relaxation in a fixed cell, 4 runs (cell with vacuum): from 7 s (21 atoms, 15 k-points, 2 steps) to 19 s (36 atoms, 10 k-points, 4 steps) on 16 vCPUs, summing to 48 s.", "r²SCAN+rVV10 single point, 9 runs: from 4 s (3 atoms, 144 k-points) to 25 s (27 atoms, 8 k-points, cell with vacuum) on 4 vCPUs (AMD EPYC), summing to 79 s.", "r²SCAN+rVV10 single point, 3 runs (cell with vacuum): from 9 s (27 atoms, 12 k-points) to 18 s (36 atoms, 12 k-points) on 16 vCPUs, summing to 37 s.", "r²SCAN+rVV10 single point with band energies, 3 runs: from 4 s (3 atoms, 75 k-points, bands at 1 k-point) to 10 s (9 atoms, 36 k-points, bands at 16 k-points, cell with vacuum) on 4 vCPUs (AMD EPYC), summing to 18 s.", "r²SCAN+rVV10 single point with band energies, 2 runs (cell with vacuum): 18 s (21 atoms, 24 k-points, bands at 26 k-points) and 39 s (36 atoms, 12 k-points, bands at 24 k-points) on 16 vCPUs (AMD EPYC).", "HSE06 single point (3 atoms, 75 k-points): 5 s on 16 vCPUs (AMD EPYC).", "HSE06 single point, 3 runs (cell with vacuum): from 5 s (6 atoms, 16 k-points) to 59 s (27 atoms, 8 k-points) on 16 vCPUs (AMD EPYC), summing to 78 s.", "Together these used 1.7 vCPU-hours.", "These runs were for 3 cuts of its faces together."]}}